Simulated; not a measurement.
{"material": "Imma BaAg₂(011) on Fm-3m Ir(111)", "family": "joints between two conductors", "design": {"substrate": "Ir", "film": "BaAg2", "fit": 1}, "method": "One abrupt interface between two stoichiometric slabs in vacuum, at 0 K, with the film strained to the substrate. Indices are on the axes of each space group's standard setting. Each crystal was relaxed beforehand in r²SCAN+rVV10 in VASP. The learned potential PET-MAD ranked its faces and endings, and with D3 chose the arrangement, and but for magnetic metals and some other magnets set the film's thinning and inner displacements and each slab's far face, which DFT holds as they are. r²SCAN+rVV10 in our DFT code (PAW, 480 eV, dipole correction) relaxed up to 6 Å on each side of the interface, and the same atoms of each slab alone, for up to three pairs of endings. The values are those of the pair with the highest work of separation less the cost of its two cuts, which is the potential's less what the bare slabs gain in DFT.", "check_against_measurements": {"summary": "The works were compared with published values for 30 pairs. The 6 pairs of solid elements, whose values rest on estimated surface energies, were 0.27 J/m² off (root mean square), but the 24 of a metal on a carbide, nitride or boride, mostly measured as liquid drops and then raised by 28% (the median by which the solid metals' calculated surface energies exceed their liquids' measured surface tensions), were 1.3 J/m² too high on average, and their differences hardly beat predicting none (1.15 against 1.26 J/m²). The work functions of 41 faces, nearly all of elements, were 0.31 eV off, and 0.11 eV too low on average. Works between other compounds, and the distance, are unchecked. About a fifth of the library was added after this comparison: most of its magnets, ordered alloys and semimetals, every crystal of over 24 atoms, and those with Pr, Nd or a noble gas.", "properties": {"work of separation": {"bar": "missed, with an error in a change of 1.18 J/m², against a bar of 0.45 and 1.44 for predicting no change", "least_change_taken_as_resolved": "1.45 J/m²"}, "contact potential": {"bar": "missed, with an error in a change of 0.41 eV, against a bar of 0.30 and 0.82 for predicting no change", "least_change_taken_as_resolved": "0.45 eV"}}}, "warnings": ["Nothing tests how far the two crystals would react in time, or whether this interface could be grown. Other faces, endings or oxygen contents can give very different values."], "caution": "Some of these results are doubtful; see the notes after them.", "substrate": {"formula": "Ir", "space_group": "Fm-3m", "lattice_lengths_A": [3.833, 3.833, 3.833], "face": "(111)", "cells_in_the_ending": 1, "outer_planes_before_relaxing": "Ir, Ir at 2.2 Å", "bare_work_function_eV": 5.63}, "film": {"formula": "BaAg2", "space_group": "Imma", "lattice_lengths_A": [4.95, 7.989, 8.359], "face": "(011)", "cells_in_the_ending": 1, "outer_planes_before_relaxing": "BaAg, Ag at 1.1 Å, Ag at 2.3 Å", "on_the_relaxed_bare_face": "each element's outermost atom lies at a depth of 0.0 Å for Ba and 0.4 Å for Ag", "note": "The lattice lengths are the unstrained crystal's, and the bare levels the strained film's.", "bare_work_function_eV": 2.35}, "fit": "3 cells of BaAg₂(011) on 14 of Ir(111), with [3-11] along [11-2], in 89.0 Å² and 120 atoms; the film is strained by +4.0% and −0.2% in the plane and −1.7% along its normal", "values": {"work_of_separation_J_per_m2": 2.41, "shortest_distance_across_A": 2.71, "contact_potential_eV": -3.28}, "standard_errors": {}, "definitions": {"work_of_separation_J_per_m2": "The energy to part the interface into two relaxed slabs, with the film still strained.", "shortest_distance_across_A": "The shortest distance between an atom of the substrate and one of the film.", "contact_potential_eV": "The film's work function less the substrate's, on the bare faces that join."}, "search": ["the learned potential PET-MAD, with D3's dispersion, relaxed 32 placings, and has a work of separation of 2.40 J/m² for this one", "BaAg₂ ends, before relaxing and in one cell of its face, in BaAg, Ag at 1.1 Å, Ag at 2.3 Å"], "other_endings": [], "bonding": "shortest distance across 2.71 Å (Ag–Ir, the film's atom first); contacts within 1.17 times their covalent radii and 0.7 Å of both atoms' shortest: Ag–Ir 20.2 per nm² at 2.71–3.27 Å, Ba–Ir 6.7 per nm² at 2.90–3.62 Å", "structure": {"cell_A": [[-8.13, -4.694, 0.0], [2.71, -9.388, 0.0], [0.0, 0.0, 35.84]], "symbols": "Ir Ir Ir Ir Ir Ir Ir Ir Ir Ir Ir Ir Ir Ir Ir Ir Ir Ir Ir Ir Ir Ir Ir Ir Ir Ir Ir Ir Ir Ir Ir Ir Ir Ir Ir Ir Ir Ir Ir Ir Ir Ir Ir Ir Ir Ir Ir Ir Ir Ir Ir Ir Ir Ir Ir Ir Ir Ir Ir Ir Ir Ir Ir Ir Ir Ir Ir Ir Ir Ir Ir Ir Ir Ir Ir Ir Ir Ir Ir Ir Ir Ir Ir Ir Ba Ag Ag Ag Ag Ba Ba Ag Ag Ag Ag Ba Ba Ag Ag Ag Ag Ba Ba Ag Ag Ag Ag Ba Ba Ag Ag Ag Ag Ba Ba Ag Ag Ag Ag Ba", "substrate_atoms": 84, "positions_from_the_learned_potential_A": [[-2.71, -10.95, 6.62], [-4.06, -10.17, 8.78], [-4.07, -11.73, 10.98], [-2.71, -10.95, 13.22], [-4.08, -10.18, 15.41], [-4.06, -11.75, 17.64], [-4.06, -8.61, 6.62], [-5.42, -7.82, 8.78], [-5.42, -9.39, 10.98], [-4.07, -8.6, 13.23], [-5.42, -7.82, 15.46], [-5.42, -9.39, 17.64], [-5.42, -6.26, 6.62], [-6.77, -5.48, 8.78], [-6.78, -7.04, 10.98], [-5.42, -6.26, 13.22], [-6.79, -5.48, 15.41], [-6.78, -7.04, 17.69], [-1.35, -8.61, 6.62], [-2.71, -7.82, 8.78], [-2.71, -9.39, 10.98], [-1.36, -8.61, 13.23], [-2.71, -7.82, 15.43], [-2.73, -9.4, 17.61], [-2.71, -6.26, 6.62], [-4.06, -5.48, 8.78], [-4.07, -7.04, 10.98], [-2.71, -6.26, 13.21], [-4.05, -5.49, 15.39], [-4.04, -7.02, 17.63], [-4.06, -3.91, 6.62], [-5.42, -3.13, 8.78], [-5.42, -4.69, 10.98], [-4.07, -3.91, 13.22], [-2.71, -12.5, 15.41], [-5.41, -4.69, 17.5], [1.36, -8.61, 6.62], [0.0, -7.82, 8.78], [0.0, -9.39, 10.98], [1.35, -8.6, 13.22], [-0.0, -7.81, 15.42], [0.02, -9.38, 17.56], [0.0, -6.26, 6.62], [-1.35, -5.48, 8.78], [-1.36, -7.04, 10.98], [-0.0, -6.26, 13.22], [-1.37, -5.48, 15.39], [-1.35, -7.04, 17.65], [-1.35, -3.91, 6.62], [-2.71, -3.13, 8.78], [-2.71, -4.69, 10.98], [-1.36, -3.91, 13.22], [-2.72, -3.13, 15.44], [-2.71, -4.71, 17.63], [-2.71, -1.57, 6.62], [-1.35, -10.17, 8.78], [-4.07, -2.35, 10.98], [-0.01, -10.95, 13.23], [-1.36, -10.16, 15.44], [-1.37, -11.74, 17.65], [-5.42, -10.95, 6.62], [1.36, -5.48, 8.78], [1.36, -7.04, 10.98], [-5.42, -10.95, 13.22], [1.37, -5.47, 15.4], [1.33, -7.01, 17.6], [-6.77, -8.61, 6.62], [0.0, -3.13, 8.78], [0.0, -4.69, 10.98], [-6.77, -8.6, 13.22], [0.0, -3.11, 15.4], [-0.01, -4.69, 17.5], [0.0, -1.57, 6.62], [-1.35, -0.78, 8.78], [-1.36, -2.35, 10.98], [-0.0, -1.56, 13.21], [-1.35, -0.79, 15.4], [-1.35, -2.35, 17.61], [-6.77, -3.91, 6.62], [-5.42, -12.52, 8.78], [0.0, 0.0, 10.98], [-4.07, -13.3, 13.23], [-5.42, -12.52, 15.44], [-8.12, -4.71, 17.63], [-3.16, -5.79, 29.22], [0.1, -7.22, 28.82], [-1.82, -9.15, 28.19], [-4.18, -8.1, 26.93], [-4.26, -5.36, 25.97], [-1.04, -6.77, 25.84], [-4.39, -8.06, 23.28], [-1.25, -9.39, 23.66], [-1.38, -6.68, 22.51], [-2.78, -6.18, 20.09], [-5.14, -7.76, 20.0], [-1.2, -9.39, 20.34], [-4.96, -10.48, 29.22], [-1.7, -11.91, 28.82], [-6.34, -4.46, 28.19], [2.14, -8.1, 26.93], [-6.07, -10.05, 25.97], [-2.84, -11.46, 25.84], [1.94, -8.07, 23.32], [-5.75, -4.69, 23.65], [-3.14, -11.27, 22.5], [-4.43, -10.48, 20.11], [2.02, -8.05, 19.98], [-5.71, -4.43, 20.36], [-1.35, -1.09, 29.22], [-6.22, -7.22, 28.82], [-0.01, -4.46, 28.19], [-2.38, -3.4, 26.93], [0.26, -10.05, 25.97], [-7.36, -6.77, 25.84], [-2.55, -3.31, 23.3], [0.56, -4.72, 23.64], [-7.38, -6.76, 22.4], [-0.53, -1.43, 20.06], [-2.61, -3.26, 19.95], [0.36, -4.94, 20.35]], "relaxed_positions_A": [[-2.71, -10.95, 6.62], [-4.06, -10.17, 8.78], [-4.07, -11.73, 10.98], [-2.71, -10.95, 13.2], [-4.07, -10.17, 15.4], [-4.05, -11.75, 17.62], [-4.06, -8.61, 6.62], [-5.42, -7.82, 8.78], [-5.42, -9.39, 10.98], [-4.07, -8.61, 13.21], [-5.42, -7.82, 15.44], [-5.42, -9.39, 17.62], [-5.42, -6.26, 6.62], [-6.77, -5.48, 8.78], [-6.78, -7.04, 10.98], [-5.42, -6.26, 13.2], [-6.78, -5.48, 15.4], [-6.79, -7.04, 17.66], [-1.35, -8.61, 6.62], [-2.71, -7.82, 8.78], [-2.71, -9.39, 10.98], [-1.35, -8.61, 13.2], [-2.71, -7.83, 15.42], [-2.73, -9.4, 17.59], [-2.71, -6.26, 6.62], [-4.06, -5.48, 8.78], [-4.07, -7.04, 10.98], [-2.71, -6.26, 13.19], [-4.05, -5.48, 15.39], [-4.05, -7.03, 17.6], [-4.06, -3.91, 6.62], [-5.42, -3.13, 8.78], [-5.42, -4.69, 10.98], [-4.07, -3.91, 13.2], [-2.71, -12.5, 15.4], [-5.42, -4.69, 17.51], [1.36, -8.61, 6.62], [0.0, -7.82, 8.78], [0.0, -9.39, 10.98], [1.35, -8.6, 13.2], [-0.01, -7.81, 15.41], [0.01, -9.37, 17.54], [0.0, -6.26, 6.62], [-1.35, -5.48, 8.78], [-1.36, -7.04, 10.98], [0.0, -6.26, 13.2], [-1.37, -5.48, 15.39], [-1.35, -7.05, 17.63], [-1.35, -3.91, 6.62], [-2.71, -3.13, 8.78], [-2.71, -4.69, 10.98], [-1.36, -3.91, 13.2], [-2.71, -3.13, 15.42], [-2.71, -4.71, 17.61], [-2.71, -1.57, 6.62], [-1.35, -10.17, 8.78], [-4.07, -2.35, 10.98], [-0.0, -10.95, 13.21], [-1.36, -10.17, 15.42], [-1.36, -11.74, 17.62], [-5.42, -10.95, 6.62], [1.36, -5.48, 8.78], [1.36, -7.04, 10.98], [-5.42, -10.96, 13.2], [1.37, -5.48, 15.4], [1.32, -7.02, 17.58], [-6.77, -8.61, 6.62], [0.0, -3.13, 8.78], [0.0, -4.69, 10.98], [-6.77, -8.61, 13.2], [0.01, -3.12, 15.4], [-0.0, -4.69, 17.51], [0.0, -1.57, 6.62], [-1.35, -0.78, 8.78], [-1.36, -2.35, 10.98], [-0.0, -1.57, 13.19], [-1.35, -0.79, 15.39], [-1.35, -2.35, 17.59], [-6.77, -3.91, 6.62], [-5.42, -12.52, 8.78], [0.0, 0.0, 10.98], [-4.06, -13.3, 13.2], [-5.42, -12.52, 15.42], [-8.12, -4.71, 17.61], [-3.17, -5.78, 29.28], [0.09, -7.21, 28.87], [-1.83, -9.15, 28.24], [-4.2, -8.09, 26.99], [-4.27, -5.35, 26.02], [-1.05, -6.76, 25.9], [-4.38, -8.06, 23.29], [-1.24, -9.4, 23.7], [-1.38, -6.68, 22.56], [-2.74, -6.22, 20.06], [-5.14, -7.77, 19.99], [-1.16, -9.39, 20.36], [-4.98, -10.48, 29.28], [-1.72, -11.9, 28.87], [-6.35, -4.45, 28.24], [2.13, -8.09, 26.99], [-6.08, -10.04, 26.02], [-2.86, -11.46, 25.9], [1.94, -8.07, 23.34], [-5.73, -4.69, 23.69], [-3.14, -11.26, 22.54], [-4.4, -10.5, 20.09], [2.05, -8.07, 19.97], [-5.65, -4.44, 20.39], [-1.36, -1.09, 29.28], [-6.23, -7.21, 28.87], [-0.03, -4.45, 28.24], [-2.39, -3.4, 26.99], [0.24, -10.04, 26.02], [-7.37, -6.76, 25.9], [-2.54, -3.31, 23.32], [0.58, -4.74, 23.68], [-7.37, -6.77, 22.44], [-0.44, -1.46, 20.05], [-2.57, -3.26, 19.95], [0.37, -4.96, 20.38]], "largest_force_eV_per_A": 0.021}, "notes_on_the_results": {"warnings": ["The joined cell has rearranged, moving an atom of Ag in BaAg₂ by 1.9 Å, and another search could end elsewhere."]}, "run_times": ["structure search with the learned potential PET-MAD and D3 (120 atoms): 287 s on 16 vCPUs (AMD EPYC).", "r²SCAN+rVV10 relaxation of a slab in our DFT code, 2 runs (84 to 120 atoms): 60 to 307 s each on 16 vCPUs (AMD EPYC).", "r²SCAN+rVV10 single point of a slab in our DFT code (120 atoms): 169 s on 60 vCPUs (AMD EPYC).", "r²SCAN+rVV10 single point of a slab in our DFT code (84 atoms): 103 s on 16 vCPUs (Intel Xeon).", "r²SCAN+rVV10 relaxation of a slab in our DFT code (36 atoms): 115 s on 16 vCPUs (AMD EPYC).", "r²SCAN+rVV10 single point of a slab in our DFT code (36 atoms): 128 s on 16 vCPUs (AMD EPYC)."]}